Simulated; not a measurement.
{"title": "Co-reactant's ligand exchange, on α-cristobalite SiO₂(101) with 4.9 single silanols per nm²: first Mn(EtCp)₂ binds at O–H and loses EtCp as EtCpH; and in this step NH₃ replaces the grafted group's EtCp with NH₂, releasing EtCpH", "sort": "co-reactant's ligand exchange", "process": "Steps of this sort occur in a co-reactant's half-cycle of atomic layer deposition. These molecules and this surface are one of many combinations that were calculated for comparison, and need not be a working process.", "equation": "O–Mn(EtCp)* + NH₃ → O–Mn(NH₂)* + EtCpH", "notation": "A star marks what is bound to the surface. The atoms before a grafted atom count the surface's hydrogens that its ligands have taken, and it may be bonded to more. EtCp is ethylcyclopentadienyl.", "surface": "α-cristobalite SiO₂(101) with 4.9 single silanols per nm², carrying the product of O–H* + Mn(EtCp)₂ → O–Mn(EtCp)* + EtCpH. Its Mn atom is bonded to one O and one OH of the face's own", "molecules": ["Mn(EtCp)₂, bis(ethylcyclopentadienyl)manganese", "NH₃, ammonia", "EtCpH, 1-ethylcyclopentadiene"], "series": [{"series": "on α-cristobalite SiO₂(101) with 4.9 single silanols per nm²: first M(EtCp)₂ binds at O–H and loses EtCp as EtCpH; and in this step NH₃ replaces the grafted group's EtCp with NH₂, releasing EtCpH", "what_changes": "the central atom M", "here": "Mn"}, {"series": "on α-cristobalite SiO₂(101) with 4.9 single silanols per nm²: first MnL₂ binds at O–H and loses L as HL; and in this step NH₃ replaces the grafted group's L with NH₂, releasing HL", "what_changes": "the ligand L", "here": "EtCp"}, {"series": "on α-cristobalite SiO₂(101) with 4.9 single silanols per nm²: first Mn(EtCp)₂ binds at O–H and loses EtCp as EtCpH; and in this step HY replaces the grafted group's EtCp with Y, releasing EtCpH", "what_changes": "the molecule HY", "here": "NH₃"}], "method": {"slab": "The slab was cut from the bulk crystal, with two sheets of tetrahedra. Its lowest layers are held at the bulk's places, and their cut bonds are capped with H. Its top was annealed with the learned potential PET-MAD-S 1.6, and r²SCAN+rVV10 then chose among several forms. The cell has r²SCAN+rVV10's own lattice constants. For this record DFT relaxed all but the 40 held atoms of the slab's 128 (MnSi₃₂C₇H₂₄O₆₄), in a periodic cell of 12.86 by 12.86 Å at 99° (1.63 nm²) that is 25 Å high.", "dft": "Plane-wave PAW DFT in our DFT code, with a cutoff of 540 eV (around which the plane waves fade out), the Γ point alone, Gaussian smearing of 0.01 eV and a dipole correction. Each gas is one molecule in a box, at the same cutoff. Structures were converged on r²SCAN+rVV10's own forces, to 0.03 eV/Å unless a doubt says otherwise, by our optimiser, in which a learned potential only chooses the next point. Each energy is then a single point with a search for lower electronic states, magnetic ones included. The values in HSE06-D3(BJ), rev-vdW-DF2, RPBE and ωB97M-V are such single points on r²SCAN+rVV10's structures, and not those methods' own minima or saddles. RPBE has no dispersion term, so can put a state that dispersion binds, as it does a large adsorbed molecule, far too high.", "search": "Paths were searched with the potential PET-MAD (PET-MAD-S 1.6, learned from r²SCAN without spin), with D3(BJ) added. From 5 choices of reacting atoms it relaxed 202 poses with the bonds half made, tried to climb from 28 of them to saddles, and drove the bonds from 20 other starts, and found 30 paths, repeats included. The choices were of these sorts: at the grafted Mn, with the molecule's hydrogen going straight to the EtCp; at the grafted Mn, with the molecule's proton passed on by an OH bonded to one Mn and one Si; at the grafted Mn, with the molecule's proton passed on by an OH bonded to one Si. A second learned potential made 131 further searches for saddles and relaxed 200 poses of the adsorbed gas. The path that is given began as the second potential's proposal. 6 of the lowest paths were then tried in DFT. The record gives one that runs downhill from the gas if there is one, and otherwise the lowest, preferring those without side reactions. Each saddle has a negative curvature in DFT, and was followed down on both sides. A lower path, or another reaction altogether, may exist. Any barrier between the gas and the path's start wasn't searched for in DFT.", "zero_point_terms": "They are harmonic, from the vibrations of 22 atoms at and around the reacting bonds, with all the others held. Each is for r²SCAN+rVV10's own states, and needn't suit a method whose value is between others. None is given for a value whose free molecule isn't wholly among those atoms.", "warnings": "The optimiser's points go through the program's interface for dynamics, which can warn of a trajectory's energy whenever the search jumps to an unrelated structure. A real change of electronic state at a given structure shows against its single point, and is then listed as a doubt."}, "known_errors": ["This sort of step missed our check against measurements. Against 4 measured apparent activation energies, of silanes with silica's OH and of water with Al–CH₃, with zero-point terms added, r²SCAN+rVV10 was off by 0.27 eV on average (31% of their mean size), and too low in 2. On the same structures the error was 0.26 eV (30%) in HSE06-D3(BJ), 0.28 eV (33%) in rev-vdW-DF2, 0.48 eV (56%) in RPBE. Of 5 differences over 0.3 eV between those cases, r²SCAN+rVV10 had the right sign in 3, and was off by 0.45 eV (55%) on average. One reference was measured in supercritical CO₂, and one is our slope through two measured rates. No barrier of a metal precursor, or on a nitride, was checked. As a rough test of energies, one molecule's ligand exchanges in r²SCAN+rVV10 released this share of a whole cycle's measured heat, which includes the film's condensation: 72% for Al₂O₃.", "In 97 random steps of this kind, searched with one potential, a second search with twice the tries found a path more than 0.1 eV lower, or one with no barrier, in 16, where barriers averaged 0.9 eV. Three slower ones hadn't ended, and neither search can find a mechanism that wasn't among its routes.", "On our structures, mostly of non-metals, VASP's single points repeated 133 of r²SCAN+rVV10's barriers to 0.008 eV on average (1% of their mean size), and 159 reaction energies to 0.012 eV (1%). A finer k-mesh moved such values by under 0.01 eV on average (under 1%), and by 0.17 eV at most.", "Energies are electronic ones, extrapolated to no smearing, with no zero-point, thermal or entropy terms and no spin–orbit coupling. They hold for this slab and coverage, and the slab's size wasn't varied for this case."], "doubts": ["Some of these results are doubtful; see the notes after them."], "reacting_bonds": {"site_and_mechanism": "at the grafted Mn, with the molecule's hydrogen going straight to the EtCp", "bonds_to_form": ["H130–C113", "Mn112–N129"], "bonds_to_break": ["N129–H130"], "bonds_free_to_break_or_stay": ["Mn112–C113", "Mn112–C114", "Mn112–C117", "Mn112–C118", "Mn112–C119"]}, "outcome": "One saddle was found on the path.", "values": [{"quantity": "barrier", "definition": "The energy of the saddle less that of the adsorbed complex. The path itself starts 0.33 eV above the latter, and no barrier between those two was calculated.", "eV": {"r²SCAN+rVV10": 1.35, "HSE06-D3(BJ)": 1.39, "rev-vdW-DF2": 1.28, "RPBE": 1.04, "ωB97M-V": 1.65}, "agreement": "The slab's 4 methods with dispersion span 0.37 eV, or 27% of r²SCAN+rVV10's value.", "zero_point_term_to_add_eV": {"r²SCAN+rVV10": -0.16}}, {"quantity": "saddle's energy from the gas", "definition": "The energy of the saddle less that of the reactants apart. It's negative where the saddle lies below the gas's level.", "eV": {"r²SCAN+rVV10": 0.4, "HSE06-D3(BJ)": 0.47, "rev-vdW-DF2": 0.45, "RPBE": 0.69, "ωB97M-V": 0.67}, "agreement": "The slab's 4 methods with dispersion agree on the sign, and span 0.27 eV, or 68% of r²SCAN+rVV10's value. RPBE, without dispersion, has the same sign as r²SCAN+rVV10.", "zero_point_term_to_add_eV": {"r²SCAN+rVV10": -0.07}}, {"quantity": "reverse barrier, with further reactions", "definition": "The energy of the saddle less that of the path's end. It isn't that of the equation as written, since other bonds have changed too (in the path's end, H103–N129 formed).", "eV": {"r²SCAN+rVV10": 1.48, "HSE06-D3(BJ)": 1.46, "rev-vdW-DF2": 1.47, "RPBE": 1.39, "ωB97M-V": 1.69}, "agreement": "The slab's 4 methods with dispersion span 0.23 eV, or 16% of r²SCAN+rVV10's value.", "zero_point_term_to_add_eV": {"r²SCAN+rVV10": -0.18}}, {"quantity": "adsorption energy", "definition": "The energy of the adsorbed complex less that of the reactants apart. It's negative where the gas binds, before it reacts. Only places near the reacting sites were searched.", "eV": {"r²SCAN+rVV10": -0.95, "HSE06-D3(BJ)": -0.92, "rev-vdW-DF2": -0.83, "RPBE": -0.35, "ωB97M-V": -0.99}, "agreement": "The slab's 4 methods with dispersion agree on the sign, and span 0.16 eV, or 17% of r²SCAN+rVV10's value. RPBE, without dispersion, has the same sign as r²SCAN+rVV10.", "zero_point_term_to_add_eV": {"r²SCAN+rVV10": 0.09}}, {"quantity": "reaction energy, with further reactions", "definition": "The energy of the products apart less that of the reactants apart. It's negative where the step releases energy. The surface after was relaxed from this path's end, and may not be in its lowest form. It isn't that of the equation as written, since other bonds have changed too (in the surface after the step, H103–N129 formed).", "eV": {"r²SCAN+rVV10": -0.13, "HSE06-D3(BJ)": -0.08, "rev-vdW-DF2": -0.18, "RPBE": -0.63, "ωB97M-V": -0.07}, "agreement": "The slab's 4 methods with dispersion agree on the sign, and span 0.11 eV, or 85% of r²SCAN+rVV10's value. RPBE, without dispersion, has the same sign as r²SCAN+rVV10."}, {"quantity": "reaction energy to the lowest product found", "definition": "The same equation's energy, to the lowest product of a separate search over sites and conformers, which a learned potential proposed and DFT relaxed. No path to that product was calculated. This case's series take this value. Its route or site, before it relaxed: at the grafted Mn, with the molecule's hydrogen going straight to the EtCp. In it Mn112 is bonded to O98, N129 and O104; N129 is bonded to H132, H131 and Mn112.", "eV": {"r²SCAN+rVV10": 0.65, "HSE06-D3(BJ)": 0.7, "rev-vdW-DF2": 0.57, "RPBE": 0.18, "ωB97M-V": 0.76}, "agreement": "The slab's 4 methods with dispersion agree on the sign, and span 0.19 eV, or 29% of r²SCAN+rVV10's value. RPBE, without dispersion, has the same sign as r²SCAN+rVV10."}, {"quantity": "reaction energy before anything leaves, with further reactions", "definition": "The energy of the path's end less that of the reactants apart. It isn't that of the equation as written, since other bonds have changed too (in the path's end, H103–N129 formed).", "eV": {"r²SCAN+rVV10": -1.07, "HSE06-D3(BJ)": -0.99, "rev-vdW-DF2": -1.02, "RPBE": -0.7, "ωB97M-V": -1.03}, "agreement": "The slab's 4 methods with dispersion agree on the sign, and span 0.08 eV, or 7% of r²SCAN+rVV10's value. RPBE, without dispersion, has the same sign as r²SCAN+rVV10.", "zero_point_term_to_add_eV": {"r²SCAN+rVV10": 0.11}}, {"quantity": "desorption energy of what leaves, with further reactions", "definition": "The energy of the products apart less that of the path's end. It includes the surface's relaxation afterwards, and no barrier to it was searched for. It isn't that of the equation as written, since other bonds have changed too (in the surface after the step, H103–N129 formed; in the path's end, H103–N129 formed).", "eV": {"r²SCAN+rVV10": 0.95, "HSE06-D3(BJ)": 0.91, "rev-vdW-DF2": 0.84, "RPBE": 0.07, "ωB97M-V": 0.96}, "agreement": "The slab's 4 methods with dispersion agree on the sign, and span 0.12 eV, or 13% of r²SCAN+rVV10's value. RPBE, without dispersion, has the same sign as r²SCAN+rVV10."}], "rate_constants": {"about": "log₁₀ of rates in s⁻¹ over one saddle at one site, by harmonic transition-state theory. Each takes its method's energies, and r²SCAN+rVV10's quantum vibrations of the atoms that the zero-point terms cover, with those under 50 cm⁻¹ raised to that. The spread is that of the methods with dispersion. It isn't the whole error, since tunnelling, other paths, anharmonic motion and the other atoms' entropy are left out. None is given where a barrier is too low for the theory, or from a molecule that the method binds by under 3kT. They haven't been checked against measurements, and aren't rates of growth or etching.", "tables": [{"of": "From the gas over the saddle. It's for a free site and an ideal gas at 1 Torr, and holds while adsorbed molecules mostly desorb again. None is given where they would mostly fill the site.", "rates": [{"celsius": 100, "log10_per_second": {"r²SCAN+rVV10": null, "HSE06-D3(BJ)": null, "rev-vdW-DF2": -3.0, "RPBE": -6.3, "ωB97M-V": null}}, {"celsius": 200, "log10_per_second": {"r²SCAN+rVV10": -1.5, "HSE06-D3(BJ)": -2.2, "rev-vdW-DF2": -2.0, "RPBE": -4.5, "ωB97M-V": -4.3}, "spread_in_decades": 2.8}, {"celsius": 300, "log10_per_second": {"r²SCAN+rVV10": -0.8, "HSE06-D3(BJ)": -1.5, "rev-vdW-DF2": -1.3, "RPBE": -3.4, "ωB97M-V": -3.1}, "spread_in_decades": 2.3}, {"celsius": 400, "log10_per_second": {"r²SCAN+rVV10": -0.4, "HSE06-D3(BJ)": -0.9, "rev-vdW-DF2": -0.7, "RPBE": -2.5, "ωB97M-V": -2.3}, "spread_in_decades": 1.9}]}, {"of": "From the adsorbed complex over the saddle. The molecule can desorb instead, so this doesn't rank gases by how readily they react.", "rates": [{"celsius": 100, "log10_per_second": {"r²SCAN+rVV10": -3.8, "HSE06-D3(BJ)": -4.3, "rev-vdW-DF2": -2.9, "RPBE": 0.4, "ωB97M-V": -7.9}, "spread_in_decades": 5.0}, {"celsius": 200, "log10_per_second": {"r²SCAN+rVV10": -0.4, "HSE06-D3(BJ)": -0.8, "rev-vdW-DF2": 0.3, "RPBE": 2.9, "ωB97M-V": -3.6}, "spread_in_decades": 3.9}, {"celsius": 300, "log10_per_second": {"r²SCAN+rVV10": 1.8, "HSE06-D3(BJ)": 1.5, "rev-vdW-DF2": 2.4, "RPBE": 4.5, "ωB97M-V": -0.8}, "spread_in_decades": 3.2}, {"celsius": 400, "log10_per_second": {"r²SCAN+rVV10": 3.4, "HSE06-D3(BJ)": 3.1, "rev-vdW-DF2": 3.9, "RPBE": 5.7, "ωB97M-V": 1.1}, "spread_in_decades": 2.8}]}]}, "states": {"about": "All of these are r²SCAN+rVV10's, unless a key names another method. An atom's number is its place in the cell, and a bonded neighbour is any atom within about 1.3 times the sum of the covalent radii, which at a saddle can be a mere contact. Energies count from the surface before the step, with any arriving gas far away. An imaginary wavenumber is from DFT's curvature along a direction that the optimiser's model gave, so its size is a lower limit. Stiff vibrations are the harmonic ones above 1300 cm⁻¹, of the atoms around the reacting bonds alone. Atoms' moments are Hirshfeld's. A slab's gap and edges are those of the whole thin slab at its k-points, surface states and underside included, so they aren't the material's own. Where a molecule has no bound empty level, its LUMO is a state of its box. The dipole is the whole cell's, and is positive where its positive end is on top.", "in_order": [{"state": "the surface before the step", "is": "a minimum", "lengths_Å": {"Mn112–C113": 2.4, "Mn112–C114": 2.42, "Mn112–C117": 2.33, "Mn112–C118": 2.29, "Mn112–C119": 2.32}, "bonded_neighbours_Å": {"Mn112": "O98 1.93, C118 2.29, C119 2.32, C117 2.33, C113 2.40, C114 2.42", "C113": "H120 1.08, C114 1.42, C119 1.42, Mn112 2.40", "C114": "C113 1.42, C117 1.42, C115 1.50, Mn112 2.42", "C117": "H126 1.08, C118 1.42, C114 1.42, Mn112 2.33", "C118": "H127 1.08, C119 1.42, C117 1.42, Mn112 2.29", "C119": "H128 1.08, C118 1.42, C113 1.42, Mn112 2.32"}, "bader_charges_e": {"Mn112": 1.37, "C113": -0.15, "C114": -0.11, "C117": -0.18, "C118": -0.18, "C119": -0.18}, "moments_muB": {"cell": 5.0, "Mn112": 4.51}, "gap_eV": {"r²SCAN+rVV10": 2.3, "HSE06-D3(BJ)": 3.66}, "band_edges_from_the_vacuum_eV": {"r²SCAN+rVV10": {"highest_filled": -4.6, "lowest_empty": -2.29}, "HSE06-D3(BJ)": {"highest_filled": -5.31, "lowest_empty": -1.65}}, "dipole_e_Å": 0.0}, {"state": "the arriving gas", "is": "a molecule of NH₃", "lengths_Å": {"N129–H130": 1.01}, "stiff_vibrations_per_cm": [1670, 1671, 3475, 3592, 3594], "bonded_neighbours_Å": {"N129": "H132 1.01, H130 1.01, H131 1.01", "H130": "N129 1.01"}, "bader_charges_e": {"N129": -1.05, "H130": 0.35}, "homo_lumo_gap_eV": {"r²SCAN+rVV10": 6.23, "HSE06-D3(BJ)": 6.76}}, {"state": "the adsorbed complex", "is": "a minimum off the path, the lowest that was found with the gas whole, which may lie at another site", "energy_eV": -0.95, "lengths_Å": {"N129–H130": 1.01, "N129–Mn112": 2.22, "H131–O105": 2.07}, "bonded_neighbours_Å": {"O105": "H109 0.99, Si82 1.63", "Mn112": "O98 2.01, N129 2.22, C117 2.37, C118 2.38, C114 2.43, C119 2.44, C113 2.44", "N129": "H132 1.01, H130 1.01, H131 1.02, Mn112 2.22", "H130": "N129 1.01", "H131": "N129 1.02"}, "bader_charges_e": {"O105": -1.49, "Mn112": 1.41, "N129": -1.15, "H130": 0.39, "H131": 0.43, "sum over the atoms from the gas": 0.07}, "moments_muB": {"cell": 5.0, "Mn112": 4.49}, "gap_eV": {"r²SCAN+rVV10": 2.36, "HSE06-D3(BJ)": 3.3}, "dipole_e_Å": 0.14}, {"state": "the path's start", "is": "a minimum", "energy_eV": -0.62, "lengths_Å": {"H130–C113": 3.0, "Mn112–N129": 2.24, "N129–H130": 1.01, "Mn112–C113": 2.45, "Mn112–C114": 2.45, "Mn112–C117": 2.41, "Mn112–C118": 2.4, "Mn112–C119": 2.44}}, {"state": "the saddle", "is": "a saddle", "energy_eV": 0.4, "lengths_Å": {"H130–C113": 1.32, "Mn112–N129": 2.06, "N129–H130": 1.47, "Mn112–C113": 3.12, "Mn112–C114": 2.6, "Mn112–C117": 2.39, "Mn112–C118": 2.95, "Mn112–C119": 3.38}, "angles_deg": {"N129–H130–C113": 167, "Mn112–C113–H130": 47, "H130–N129–Mn112": 84, "C113–Mn112–N129": 61, "C114–Mn112–N129": 85, "C117–Mn112–N129": 106, "C118–Mn112–N129": 89, "C119–Mn112–N129": 67}, "imaginary_wavenumber_per_cm": 966, "bonded_neighbours_Å": {"Mn112": "O98 1.90, O105 2.20, N129 2.06, C117 2.39", "C113": "H120 1.09, H130 1.32, C119 1.45, C114 1.46", "C114": "C117 1.39, C113 1.46, C115 1.50", "C117": "H126 1.09, C114 1.39, C118 1.44, Mn112 2.39", "C118": "H127 1.08, C119 1.37, C117 1.44", "C119": "H128 1.08, C118 1.37, C113 1.45", "N129": "H131 1.01, H132 1.01, Mn112 2.06", "H130": "C113 1.32"}, "bader_charges_e": {"Mn112": 1.46, "C113": -0.18, "C114": -0.09, "C117": -0.19, "C118": -0.1, "C119": -0.05, "N129": -1.26, "H130": 0.32}, "moments_muB": {"cell": 5.0, "Mn112": 4.53, "O98": 0.11}, "gap_eV": {"r²SCAN+rVV10": 3.03, "HSE06-D3(BJ)": 4.34}, "dipole_e_Å": 0.34, "other_bonds_since_the_reactants": "O105–Mn112 formed"}, {"state": "the path's end", "is": "a minimum", "energy_eV": -1.07, "lengths_Å": {"H130–C113": 1.1, "Mn112–N129": 2.21, "N129–H130": 2.88, "Mn112–C113": 3.41, "Mn112–C114": 2.75, "Mn112–C117": 2.35, "Mn112–C118": 2.81, "Mn112–C119": 3.37}, "bonded_neighbours_Å": {"Mn112": "O98 1.91, O105 1.94, N129 2.21, C117 2.35", "C113": "H130 1.10, H120 1.10, C119 1.50, C114 1.50", "C114": "C117 1.37, C115 1.49, C113 1.50", "C117": "H126 1.09, C114 1.37, C118 1.47, Mn112 2.35", "C118": "H127 1.08, C119 1.35, C117 1.47", "C119": "H128 1.08, C118 1.35, C113 1.50", "N129": "H131 1.01, H132 1.02, H103 1.02, Mn112 2.21", "H130": "C113 1.10"}, "bader_charges_e": {"Mn112": 1.47, "C113": 0.0, "C114": -0.06, "C117": -0.17, "C118": -0.06, "C119": -0.06, "N129": -1.16, "H130": 0.02}, "moments_muB": {"cell": 5.0, "Mn112": 4.47, "O98": 0.12}, "gap_eV": {"r²SCAN+rVV10": 2.46, "HSE06-D3(BJ)": 3.86}, "dipole_e_Å": 0.99, "other_bonds_since_the_reactants": "O100–H109, H103–N129 and O105–Mn112 formed, and O100–H103 and O105–H109 parted"}, {"state": "the surface after the step", "is": "a minimum", "lengths_Å": {"Mn112–N129": 2.21}, "stiff_vibrations_per_cm": [1652, 1670, 3405, 3519, 3567, 3578], "bonded_neighbours_Å": {"Mn112": "O98 1.88, O105 1.90, N129 2.21", "N129": "H131 1.01, H132 1.02, H103 1.02, Mn112 2.21"}, "bader_charges_e": {"Mn112": 1.45, "N129": -1.16}, "moments_muB": {"cell": 5.0, "Mn112": 4.6, "O98": 0.11}, "gap_eV": {"r²SCAN+rVV10": 3.33, "HSE06-D3(BJ)": 5.01}, "band_edges_from_the_vacuum_eV": {"r²SCAN+rVV10": {"highest_filled": -5.47, "lowest_empty": -2.14}, "HSE06-D3(BJ)": {"highest_filled": -6.63, "lowest_empty": -1.62}}, "dipole_e_Å": 0.59, "other_bonds_since_the_reactants": "O100–H109, H103–N129 and O105–Mn112 formed, and O100–H103 and O105–H109 parted"}, {"state": "the leaving gas", "is": "a molecule of C₇H₁₀", "lengths_Å": {"H130–C113": 1.1}, "bonded_neighbours_Å": {"C113": "H120 1.10, H130 1.10, C119 1.50, C114 1.50", "C114": "C117 1.35, C115 1.49, C113 1.50", "C117": "H126 1.08, C114 1.35, C118 1.46", "C118": "H127 1.08, C119 1.35, C117 1.46", "C119": "H128 1.08, C118 1.35, C113 1.50", "H130": "C113 1.10"}, "bader_charges_e": {"C113": 0.01, "C114": -0.04, "C117": -0.05, "C118": -0.04, "C119": -0.05, "H130": 0.02}, "homo_lumo_gap_eV": {"r²SCAN+rVV10": 3.97, "HSE06-D3(BJ)": 4.78}}]}, "structures": {"about": "Positions in Å of the reacting groups and the atoms that hold them, with the vacuum along +z. The slab is periodic in its plane, so two bonded atoms may be printed a cell apart. The minima and saddles are r²SCAN+rVV10's.", "the path's start": "O98 1.53 11.31 13.82; H103 -1.30 14.64 14.02; O105 1.06 14.69 14.19; Mn112 1.01 12.39 15.35; C113 1.20 11.79 17.72; C114 2.48 11.59 17.14; C115 3.23 10.29 17.06; C116 2.45 9.14 16.43; C117 2.94 12.86 16.71; C118 1.95 13.83 17.03; C119 0.88 13.16 17.66; H120 0.58 11.01 18.16; H121 4.16 10.46 16.50; H122 3.54 10.00 18.07; H123 2.17 9.38 15.40; H124 1.53 8.94 16.99; H125 3.04 8.23 16.41; H126 3.90 13.05 16.25; H127 2.06 14.90 16.93; H128 -0.02 13.63 18.06; N129 -1.18 11.93 15.39; H130 -1.47 11.76 16.34; H131 -1.80 12.65 15.01; H132 -1.38 11.08 14.87", "the saddle": "O98 1.22 11.33 13.79; H103 -1.88 13.94 14.51; O105 1.24 14.73 14.24; Mn112 0.68 12.73 14.96; C113 0.75 12.53 18.08; C114 1.60 11.75 17.19; C115 1.53 10.27 17.00; C116 0.12 9.74 16.71; C117 2.46 12.64 16.56; C118 2.27 13.95 17.12; C119 1.29 13.88 18.08; H120 0.24 12.10 18.93; H121 2.20 9.99 16.18; H122 1.91 9.78 17.90; H123 -0.25 10.12 15.75; H124 -0.58 10.03 17.49; H125 0.12 8.65 16.64; H126 3.24 12.36 15.85; H127 2.84 14.83 16.86; H128 0.90 14.70 18.66; N129 -1.04 13.12 16.03; H130 -0.22 12.76 17.20; H131 -1.37 14.00 16.39; H132 -1.81 12.46 16.11", "the path's end": "O98 1.19 11.27 13.82; H103 -1.73 12.98 15.17; O105 0.91 14.68 14.20; Mn112 0.96 12.86 14.86; C113 1.28 11.70 18.05; C114 2.19 11.47 16.89; C115 2.58 10.12 16.39; C116 1.42 9.12 16.32; C117 2.66 12.68 16.47; C118 2.06 13.74 17.29; C119 1.24 13.19 18.21; H120 1.71 11.22 18.95; H121 3.02 10.23 15.40; H122 3.36 9.72 17.05; H123 0.65 9.49 15.64; H124 0.98 8.93 17.30; H125 1.77 8.16 15.92; H126 3.44 12.82 15.72; H127 2.26 14.80 17.15; H128 0.66 13.71 18.95; N129 -1.05 12.39 15.66; H130 0.29 11.23 17.94; H131 -1.21 12.51 16.66; H132 -1.27 11.43 15.43"}, "notes_on_the_results": {"doubts": ["By the path's end, H103–N129 formed, and O100–H103 and O105–H109 parted too. The equation doesn't show that, and the energies include it.", "Another proposed path, which might be lower, came to nothing in DFT. Its hardest step came after the ligand was freed. "]}, "run_times": ["search for the lowest product with the learned potential PET-MAD and D3(BJ), 2 runs (132 to 145 atoms): 672 to 734 s each on 16 vCPUs (AMD EPYC).", "first guesses at the step's saddles with the learned potential PET-MAD and D3(BJ), 2 runs (132 to 145 atoms): 543 to 981 s each on 16 vCPUs (AMD EPYC).", "relaxations with a learned potential, and not DFT, 3 runs (115 to 132 atoms): 26 to 51 s each on one shared H100.", "checks of the proposed structures with the learned potential PET-MAD and D3(BJ), 3 runs (132 to 145 atoms): 125 to 548 s each on 8 vCPUs (AMD EPYC, Intel Xeon).", "r²SCAN+rVV10 relaxation in our DFT code, with the learned potential PET-MAD choosing the steps, 23 runs (112 to 132 atoms): 32 to 1,177 s each on 16 vCPUs (AMD EPYC, Intel Xeon).", "r²SCAN+rVV10 single point in our DFT code, with a search for lower electronic states, 26 runs (112 to 132 atoms): 43 to 621 s each on 16 vCPUs (AMD EPYC, Intel Xeon, Intel Xeon 6975P-C).", "r²SCAN+rVV10 relaxation of a molecule in our DFT code, with the learned potential PET-MAD choosing the steps (33 atoms): 905 s on 16 vCPUs (Intel Xeon).", "r²SCAN+rVV10 single point of a molecule in our DFT code, with a search for lower electronic states (33 atoms): 96 s on 16 vCPUs (AMD EPYC 9R45).", "search for the step's paths with the learned potential PET-MAD and D3(BJ) (132 atoms): 7,742 s on 16 vCPUs (AMD EPYC).", "searches for saddles and their ends with a learned potential, and not DFT, 3 runs (132 atoms): 24 to 471 s each on one shared H100.", "turning groups about their bonds, with no energies: 3 s on 4 vCPUs (AMD EPYC).", "r²SCAN+rVV10 relaxation of a molecule in our DFT code, with the learned potential PET-MAD choosing the steps, 3 runs (4 to 17 atoms): 14 to 127 s each on 8 vCPUs (AMD EPYC, Intel Xeon).", "r²SCAN+rVV10 single point of a molecule in our DFT code, with a search for lower electronic states, 3 runs (4 to 17 atoms): 18 to 191 s each on 8 vCPUs (AMD EPYC, AMD EPYC 9755, Intel Xeon).", "r²SCAN+rVV10 search for saddles and their ends in our DFT code, with the learned potential PET-MAD choosing the steps (132 atoms): 12,040 s on 16 vCPUs (Intel Xeon).", "rev-vdW-DF2 single point in our DFT code, with a search for lower electronic states, 2 runs (115 to 128 atoms): 191 to 194 s each on 16 vCPUs (Intel Xeon, Intel Xeon Platinum 8124M).", "RPBE single point in our DFT code, with a search for lower electronic states, 2 runs (115 to 128 atoms): 60 to 96 s each on 16 vCPUs (Intel Xeon, Intel Xeon 6975P-C).", "HSE06-D3(BJ) single point in our DFT code, with a search for lower electronic states, 2 runs (115 to 128 atoms): 16 to 17 s each on one H100.", "ωB97M-V single point in our DFT code, with a search for lower electronic states, 2 runs (115 to 128 atoms): 49 to 56 s each on one H100.", "rev-vdW-DF2 single point of a molecule in our DFT code, with a search for lower electronic states, 2 runs (4 to 17 atoms): 10 to 38 s each on 8 vCPUs (AMD EPYC, AMD EPYC 9755).", "RPBE single point of a molecule in our DFT code, with a search for lower electronic states, 2 runs (4 to 17 atoms): 6 to 37 s each on 8 vCPUs (AMD EPYC, Intel Xeon).", "HSE06-D3(BJ) single point of a molecule in our DFT code, with a search for lower electronic states, 2 runs (4 to 17 atoms): 11 to 32 s each on 8 vCPUs (AMD EPYC).", "ωB97M-V single point of a molecule in our DFT code, with a search for lower electronic states, 2 runs (4 to 17 atoms): 31 to 292 s each on 8 vCPUs (AMD EPYC, Intel Xeon).", "rev-vdW-DF2 single points on 4 structures in our DFT code, with a search for lower electronic states (132 atoms): 455 s on 16 vCPUs (Intel Xeon 6975P-C).", "RPBE single points on 4 structures in our DFT code, with a search for lower electronic states (132 atoms): 374 s on 16 vCPUs (AMD EPYC 9755).", "HSE06-D3(BJ) single points on 4 structures in our DFT code, with a search for lower electronic states (132 atoms): 71 s on one H100.", "ωB97M-V single points on 4 structures in our DFT code, with a search for lower electronic states (132 atoms): 156 s on one H100.", "r²SCAN+rVV10 force constants by finite differences in our DFT code, 5 runs (115 to 132 atoms): 852 to 4,070 s each on 16 vCPUs (AMD EPYC, Intel Xeon).", "r²SCAN+rVV10 force constants by finite differences in our DFT code, 2 runs (4 to 17 atoms): 44 to 897 s each on 8 vCPUs (AMD EPYC, Intel Xeon)."]}